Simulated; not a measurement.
{"formula": "WO2Cl2", "space_group": "Pmc2_1", "property": "point defect", "of": {"defect": "interstitial Cl"}, "method": {"name": "DD-RSH-CAM supercell at one k-point, with the atoms held where r²SCAN+rVV10 left them after a search in PBEsol, and corrected for its size", "program": "VASP 6.6.1, with our DFT code for the band gap and the permittivities, and pydefect 0.10.1 for the correction"}, "notes": ["Charges from +3 to −1 were calculated, in a supercell of 50 atoms whose images lie 10.9 Å apart. There, at one mean-value k-point, away from Γ, VASP relaxed 24 defect structures with PBEsol, and then, with r²SCAN+rVV10, the best at each charge that the defect held. A relaxation stops, often at its first step in the second functional, once it is predicted to gain under 4 meV more in the first or 8 meV in the second, and that gain is counted. One that runs out of steps may have up to 50 meV left. The size correction (after Kumagai and Oba) uses a static permittivity of 3.9 to 8.9 by axis.", "The search stops at a charge of +3, though the defect has more electrons to lose. So a level may be missing where the Fermi level is low.", "Each charge's spin was chosen at a k-point that splits degenerate levels, and in PBEsol unless another came close there, so a higher one may be the true one. Only its likeliest places were calculated, so a lower one may have been missed. Only the nearest neighbours are listed, so longer bonds may be left out.", "The remaining notes are on the crystal's structure and ground state.", "The gap in r²SCAN+rVV10 is typically 20 to 30% too narrow, by our tests."], "caution": "Some of these results are doubtful; see the notes after them.", "values": {"host_band_gap_eV": 4.64, "stable_charges": null, "transition_levels": [{"charges": "+3/+1", "above_valence_band_eV": null, "below_conduction_band_eV": null}, {"charges": "+1/0", "above_valence_band_eV": 3.15, "below_conduction_band_eV": 1.48}, {"charges": "0/-1", "above_valence_band_eV": 4.31, "below_conduction_band_eV": 0.32}]}, "structure": {"cell": {"a": 7.978, "b": 3.865, "c": 7.623}, "sites": [["W", "2a", 0, 0.0554, 0], ["O", "2a", 0, 0.0071, 0.2308], ["O", "2a", 0, 0.4925, 0.483], ["Cl", "4c", 0.2838, 0.0165, 0.4664]], "relaxed_in": "r²SCAN+rVV10", "starting_structure": "a calculated one from the Materials Project"}, "ground_state": {"method": "r²SCAN+rVV10", "program": "our DFT code", "energy_above_hull_meV_per_atom": 17, "magnetic_order": "none"}, "notes_on_the_results": {"notes": ["VASP then ran DD-RSH-CAM on five of the defect's structures and on the perfect cell, with the atoms held. Those are the states that were stable in r²SCAN or might become so, and the hybrid hasn't tested any other charge. The valence-band top is the perfect cell's highest level, moved by r²SCAN's step from its k-point to the true top, and the gap of 4.6 eV is DD-RSH-CAM's by our DFT code. These values leave out spin–orbit coupling, which narrows the ground state's gap by 0.07 eV. DD-RSH-CAM's share of exact exchange falls from 100% at short range to 28% at long range, which is the inverse of the crystal's electronic permittivity, and is half way between at 0.4 Å. Where a band edge is made of d levels whose shell isn't full, DD-RSH-CAM's gap can be far too wide: by 1 to 3 eV in the monoxides from MnO to NiO (Liu et al., 2020, J. Phys.: Condens. Matter 32, 015502). In our tests it is 0.7 eV too wide in TiO₂, whose shell is empty, and in LiCoO₂, whose cobalt has no moment, it is 6.5 eV where HSE06 gives 4.2.", "The study in r²SCAN has these doubts. At a charge of +3, but for the move of the valence-band top to HSE06's, holes are bound hardly more deeply than in the perfect crystal, if at all, and may lie on the host. So that charge isn't counted. Whether a charge more positive than +1 is stable isn't known, since that turns on an energy that this method can't give. The hybrid ran only on its structures, so a level beside a charge of +3 isn't settled here either.", "As the Fermi level rises through the gap, the defect's charge seems to go from +3 to +1, then 0, then −1. (+3/+1) isn't settled, and came out 1.47 eV above the valence-band top and 3.17 eV below the conduction-band bottom. It takes more than one electron at once (negative U), and there the charge +2 lies 0.79 eV higher. (+1/0) lies 3.15 eV above the valence-band top and 1.48 eV below the conduction-band bottom. (0/−1) lies 4.31 eV above the valence-band top and 0.32 eV below the conduction-band bottom.", "Counting from the valence-band top, the study from r²SCAN+rVV10's energies, in HSE06's gap of 3.2 eV, has (+3/+1) at 0.42 eV; (+1/0) at 2.04 eV; (0/−1) at 2.89 eV. That puts (+3/+1) 2.78 eV, (+1/0) 1.15 eV and (0/−1) 0.31 eV below HSE06's conduction-band bottom. Not all of that study's levels are settled.", "At a charge of −1, it has 8 Cl at 3.16 to 3.36 Å. At a charge of 0, with one unpaired electron and 78% of the atoms' spin on one Cl, it has 1 Cl at 2.62 Å. At a charge of +1, it has 1 Cl at 2.03 Å. At a charge of +3, it has 1 Cl at 2.00 Å, and 2 Cl atoms have moved 0.8 Å away from it.", "At a charge of +3, DD-RSH-CAM leaves a force of 2.6 eV/Å, net of any in the perfect cell, on an atom, so that state might gain up to some tenths of an eV by relaxing.", "The remaining notes are on the crystal's structure and ground state.", "The crystal lies 17 meV per atom above another structure of this formula, one from our own calculations in space group Cc."], "on_the_method": {"known_error": "This sort of defect wasn't checked systematically, but donors' levels deeper than 0.1 eV were 0.4 eV from measured ones on average, and anion vacancies' 0.2 eV."}}, "run_times": {"this_property": ["Our DFT code, r²SCAN DFPT permittivity and Born charges with their ground state (10 atoms, 72 k-points, further k-points of its own for the field's response): 21 s on 16 vCPUs (AMD EPYC).", "Our DFT code, RPA@r²SCAN dielectric matrix at one q-point with its ground state (10 atoms, 2 k-points, 981 empty bands, 150 eV screening cutoff): 15 s on 16 vCPUs (AMD EPYC).", "Our DFT code, DD-RSH-CAM single point (10 atoms, 54 k-points): 45 s on 16 vCPUs (AMD EPYC).", "Our DFT code, DD-RSH-CAM's screened stand-in single point with band energies (10 atoms, 54 k-points, bands at 4 k-points): 2.4 min on 16 vCPUs (AMD EPYC).", "Our DFT code, r²SCAN single point, 2 runs (10 atoms): 11 s (40 k-points) and 18 s (160 k-points) on 4 vCPUs (AMD EPYC).", "Our DFT code, r²SCAN single point with band energies, 2 runs (10 atoms, 40 k-points): 12 s (bands at 20 k-points) and 24 s (bands at 69 k-points) on 4 vCPUs (AMD EPYC).", "Our DFT code, HSE06 single point with band energies (10 atoms, 54 k-points, bands at 4 k-points): 63 s on 16 vCPUs (AMD EPYC).", "Our DFT code, r²SCAN single point with band energies (10 atoms, 108 k-points, bands at 4 k-points): 10 s on 4 vCPUs (AMD EPYC).", "Our DFT code, r²SCAN DFPT Γ-point phonons, permittivity and Born charges with their ground state (10 atoms, 72 k-points, further k-points of its own for the field's response): 33 s on 16 vCPUs (AMD EPYC).", "pydefect, finite-size charge corrections, 30 runs: 2 to 3 s each on 4 vCPUs (AMD EPYC), summing to 77 s.", "Its runs, timed or not, include those on the perfect crystal, and the semilocal search for the defect's structures."]}}